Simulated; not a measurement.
{"formula": "LaCo4Zn", "space_group": "P-6m2", "property": "vacancy", "of": {"defect": "Zn vacancy", "charge": 0}, "method": {"name": "r²SCAN supercell, relaxed in a fixed cell", "program": "dft", "known_error": "In 25 pure metals the vacancy's energy was 0.3 eV from the measured one on average and up to 1.1 eV off; no alloy or metallic compound was checked, and of magnetic compounds only two oxides, whose O vacancies were 0.3 and 0.9 eV too high."}, "notes": ["It is in a ferromagnetic supercell of 48 atoms that repeats every 9.4 Å.", "In the compound the chemical potential of Zn is at most its element's, and wherever it is lower, the vacancy costs less by as much.", "The remaining notes are on the crystal's structure and ground state.", "r²SCAN puts the magnetic metals Cr, Fe and Co too low in energy beside many of their compounds, so one that has been made can seem unstable, most of all where that element is among its competing phases.", "r²SCAN can give a metal moments that are too large, or that the real one lacks, and can choose the wrong order."], "caution": "Some of these results are doubtful; see the notes after them.", "structure": {"cell": {"a": 5.113, "c": 3.954}, "sites": [["La", "1a", 0, 0, 0], ["Co", "1c", "1/3", "2/3", 0], ["Co", "3k", 0.4963, 0.5037, 0.5], ["Zn", "1e", "2/3", "1/3", 0]], "relaxed_in": "r²SCAN", "starting_structure": "a guess, made by putting other elements into another crystal's structure, and relaxing or resizing it with learned potentials"}, "values": {"formation_energy_with_its_atom_put_in_its_element_eV": 0.63, "the_same_with_no_atom_moved_eV": 1.42, "element_as": "hcp Zn (space group P6_3/mmc)", "change_of_net_moment_muB": 1.1}, "ground_state": {"method": "r²SCAN", "program": "dft", "energy_above_hull_meV_per_atom": 132, "magnetic_order": "ferromagnetic"}, "notes_on_the_results": {"notes": ["Another defect let the crystal relax to a form that is 8 meV per atom lower, so the crystal may be unstable, though in a metal so small a gain may come from the sampling of k-points.", "Relaxing moves the nearest atoms: 9 Co by between 0.03 Å inwards and 0.27 Å outwards; 3 La by 0.38 Å inwards.", "The vacancy is set against the supercell relaxed without it, which lies 0.03 eV under the undistorted crystal. One Zn lies 6.5 Å away, about as far as the supercell reaches, yet its bond to one Co, which is 4.9 Å from the defect, goes from 2.93 to 2.81 Å. So the distortion may be that of the defect and its copies together, and a lone one's may differ. A learned potential (PET-OMat) gave DFT its first guess, and found no other low minimum by pushing the atoms around this vacancy. DFT also started from the undistorted crystal, and that gave the form that counts. Also relaxed: the same site from its first guess, 0.24 eV higher (its largest move is Co's 0.34 Å). That comparison is only on the relaxation's coarser k-points.", "The remaining notes are on the crystal's structure and ground state.", "The search of magnetic orders also led to another form, with space group Amm2 and 15.21 Å³ per atom, which is 10 meV per atom lower, and which the energy above the hull doesn't count."]}, "run_times": {"this_property": ["The learned potential PET-OMat, relaxations of a supercell with a vacancy (47 atoms, 1 defect position): 32 s on 16 vCPUs (AMD EPYC).", "r²SCAN relaxation in a fixed cell, 3 runs (3×3×3 k-mesh, spin-polarised): from 5.6 min (48 atoms, 10 steps) to 12 min (47 atoms, 20 steps) on 16 vCPUs, summing to 27 min.", "r²SCAN single point, 2 runs (6 atoms, spin-polarised): 36 s (216 k-points) and 4.3 min (1,728 k-points) on 4 vCPUs (Intel Xeon).", "r²SCAN single point, 3 runs (47 atoms, spin-polarised): from 1.8 min (3×3×3 k-mesh) to 10 min (6×6×6 k-mesh) on 16 vCPUs, summing to 15 min.", "r²SCAN single point (48 atoms, 6×6×6 k-mesh, spin-polarised): 22 min on 32 vCPUs (Intel Xeon).", "Together these used 23 vCPU-hours.", "Its runs, timed or not, include those on the perfect crystal, but not any shared ones behind its element's energy."]}}